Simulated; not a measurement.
{"formula": "Ca2RhPtN", "space_group": "P4/mmm", "property": "Bader charges", "method": {"name": "r²SCAN, with Bader's analysis of the density", "program": "our DFT code", "known_error": "In our tests on over 100 crystals, our DFT code's and VASP's mean charges of an element differed by 0.01 e in the median, and by about 0.3 e at most, in perchlorates, where our DFT code's match a calculation with all the electrons."}, "notes": ["A Bader charge is not an oxidation state: in a salt it's usually smaller, and in an alloy it also counts how the atoms share the space.", "Our own script averages the atoms' charges, and gives any maximum of the density on a bond between two like atoms of a non-metal or metalloid to those atoms.", "Electrons between the atoms, as in an electride, count as an atom's unless the density has a maximum there.", "The values leave out spin–orbit coupling."], "values": {"mean_charges_e": {"Ca": 1.42, "Rh": -0.05, "Pt": -1.45, "N": -1.34}, "mean_basin_volumes_Å3": {"Ca": 12.7, "Rh": 21.3, "Pt": 32.8, "N": 12.1}}, "structure": {"cell": {"a": 4.958, "c": 3.722}, "sites": [["Ca", "2e", 0, 0.5, 0.5], ["Rh", "1a", 0, 0, 0], ["Pt", "1c", 0.5, 0.5, 0], ["N", "1b", 0, 0, 0.5]], "relaxed_in": "r²SCAN", "starting_structure": "a calculated one from the Alexandria database"}, "ground_state": {"method": "r²SCAN", "program": "our DFT code", "energy_above_hull_meV_per_atom": 86, "magnetic_order": "none"}, "run_times": {"this_property": ["Our DFT code, r²SCAN single point with Bader charges (5 atoms, 882 k-points): 20 s on 4 vCPUs (Intel Xeon)."]}}